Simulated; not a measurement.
{"formula": "Bi2CoRuO8", "space_group": "Cmmm", "property": "electric field gradients and quadrupole couplings", "method": {"name": "r²SCAN+U (U = 2.3 eV on Co)", "program": "dft", "known_error": "In our tests on 74 crystals, none a known magnet or with a U, 83 quadrupole couplings lay typically 10% from the measured ones, but small ones can be far off, and in four salts with nearly degenerate d orbitals Fe's Mössbauer splittings were mostly 1.6 to 3 times too large."}, "notes": ["The gradients are for atoms at rest. Vzz is the tensor's principal value of largest size. A coupling is the size of eQVzz/h, for the isotope's tabulated quadrupole moment Q (Stone, IAEA, INDC(NDS)-0833, 2021, and for Bi arXiv:2503.19488). A site's number counts its element's sites in the structure's order. The gradients are calculated with harder PAW data than usual, which can change the gradients at elements other than Bi by about a tenth.", "Spin–orbit coupling is left out, which can move the gradients at and beside Bi. In our tests it moved some heavy elements' by next to nothing, and Bi's in Bi₂Se₃ by over half.", "The gradients are those of the magnetic state, whose order, uneven filling of the orbitals or slight distortion can give a site a gradient or an asymmetry that the structure's symmetry forbids. Where it makes a site's atoms differ, the largest is given. An NQR line leaves out the hyperfine field of that order, which would split it.", "The remaining notes are on the crystal's structure and ground state.", "The magnetic orders were compared without spin–orbit coupling, which is strong on Ru, and can change which is lowest.", "r²SCAN+U can choose the wrong magnetic order, or give one to a crystal that really has none."], "caution": "Some of these results are doubtful; see the notes after them.", "values": {"sites": {"Bi": {"Vzz_1e21_V_per_m2": 20.8, "asymmetry": 0.73, "Vzz_axis": "along a", "isotope": "209Bi", "quadrupole_coupling_size_MHz": 212, "highest_NQR_line_MHz": 33.7}, "Co": {"Vzz_1e21_V_per_m2": -9.34, "asymmetry": 0.74, "isotope": "59Co", "quadrupole_coupling_size_MHz": 94.8, "highest_NQR_line_MHz": 19.1}, "Ru": {"Vzz_1e21_V_per_m2": 8.53, "asymmetry": 0.8, "isotope": "101Ru", "quadrupole_coupling_size_MHz": 94.9, "highest_NQR_line_MHz": 25.9}, "O1": {"Vzz_1e21_V_per_m2": -11.4, "asymmetry": 0.5, "isotope": "17O", "quadrupole_coupling_size_MHz": 7.06, "highest_NQR_line_MHz": 2.03}, "O2": {"Vzz_1e21_V_per_m2": -11.7, "asymmetry": 0.1, "isotope": "17O", "quadrupole_coupling_size_MHz": 7.23, "highest_NQR_line_MHz": 2.17}, "O3": {"Vzz_1e21_V_per_m2": 10.4, "asymmetry": 0.91, "isotope": "17O", "quadrupole_coupling_size_MHz": 6.46, "highest_NQR_line_MHz": 1.73}}}, "structure": {"cell": {"a": 6.673, "b": 6.637, "c": 6.667}, "sites": [["Bi", "4k", 0, 0, 0.247], ["Co", "2b", 0.5, 0, 0], ["Ru", "2c", 0.5, 0, 0.5], ["O", "4g", 0.2044, 0, 0], ["O", "4h", 0.2072, 0, 0.5], ["O", "8n", 0, 0.3181, 0.2653]], "relaxed_in": "r²SCAN+U (U = 2.3 eV on Co)", "starting_structure": "a calculated one from the Alexandria database"}, "ground_state": {"method": "r²SCAN+U", "program": "dft", "energy_above_hull_meV_per_atom": 76, "magnetic_order": "antiferromagnetic"}, "notes_on_the_results": {"notes": ["By Löwdin's projections, Bi's p orbital along the axis of Vzz holds 0.53 electrons, and the two across it 0.55 each on average. These counts move charge from anions to cations, so they compare only between sites with like neighbours, and to about 0.03 electron. In our tests an imbalance of under 0.2 electron followed the gradient poorly.", "Where the asymmetry is near 1, Vzz's sign and axis say little.", "The remaining notes are on the crystal's structure and ground state.", "In its magnetic order, a distortion shifts atoms by up to 0.03 Å, which is averaged out in the structure that is given.", "The electrons with a U may settle in several states, and this is the lowest that a search found in this cell.", "The crystal has moments on Ru, which has no U, and in our tests on such compounds so narrow a gap in r²SCAN+U was typically a seventh of HSE06's."]}, "run_times": {"this_property": ["r²SCAN+U single point with electric field gradients (24 atoms, 120 k-points, spin-polarised, 800 eV cutoff): 53 s on 16 vCPUs (AMD EPYC).", "r²SCAN+U single point (24 atoms, 120 k-points, spin-polarised): 42 s on 16 vCPUs (Intel Xeon).", "Together these used 25 vCPU-minutes."]}}